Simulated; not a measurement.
{"formula": "YZrSb", "space_group": "I4/mmm", "property": "Bader charges", "method": {"name": "r²SCAN+rVV10, with Bader's analysis of the density", "program": "our DFT code", "known_error": "In our tests on over 100 crystals, our DFT code's and VASP's mean charges of an element differed by 0.01 e in the median, and by about 0.3 e at most, in perchlorates, where our DFT code's match a calculation with all the electrons."}, "notes": ["A Bader charge is not an oxidation state: in a salt it's usually smaller, and in an alloy it also counts how the atoms share the space.", "Our own script averages the atoms' charges, and gives any maximum of the density on a bond between two like atoms of a non-metal or metalloid to those atoms.", "Electrons between the atoms, as in an electride, count as an atom's unless the density has a maximum there.", "The values leave out spin–orbit coupling.", "The remaining notes are on the crystal's structure and ground state.", "A real form can lie above another if it is made at high pressure or temperature. DFT can also misrank two forms, as r²SCAN puts rutile above anatase, and hcp Co above bcc."], "caution": "The crystal's structure or ground state is in some doubt; see the notes after the results.", "structure": {"cell": {"a": 4.261, "c": 16.619}, "sites": [["Y", "4e", 0, 0, 0.177], ["Zr", "4c", 0, 0.5, 0], ["Sb", "4e", 0, 0, 0.3676]], "relaxed_in": "r²SCAN+rVV10", "starting_structure": "a calculated one from the Materials Project"}, "values": {"mean_charges_e": {"Y": 1.49, "Zr": 0.56, "Sb": -2.04}, "mean_basin_volumes_Å3": {"Y": 17.9, "Zr": 20.4, "Sb": 37.1}}, "ground_state": {"method": "r²SCAN+rVV10", "program": "our DFT code", "energy_above_hull_meV_per_atom": 14, "magnetic_order": "ferromagnetic", "kind_of_order_is_decided_in_this_method": false}, "notes_on_the_results": {"notes": ["The remaining notes are on the crystal's structure and ground state.", "The crystal lies 14 meV per atom above another structure of this formula, one from OQMD in space group P4/nmm.", "The magnetic order is undecided, since the lowest states are too close to rank with confidence. DFT often gives a metal weak moments that the real one lacks, so this one's may not be real."]}, "run_times": {"this_property": ["Our DFT code, r²SCAN+rVV10 single point with Bader charges (6 atoms, 576 k-points, spin-polarised): 43 s on 4 vCPUs (AMD EPYC)."]}}